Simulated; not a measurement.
{"formula": "La2Ni2Sn3", "space_group": "Cmcm", "property": "relaxed structure and formation energy", "method": {"name": "r²SCAN", "program": "dft", "known_error": "On alloys and other crystals with few anions or none in our tests, it missed measured formation enthalpies by 0.05 eV per atom and volumes by 1.5% on average. Its competing phases and elements may have used any of our builds. Put on one zero, their energies agreed within 0.13 meV per atom in nine of ten, but about one magnetic run in fifty ended in another state."}, "notes": ["A learned potential took the relaxation's first steps, and DFT finished it. No distortion of lower symmetry was looked for, except any that an order of spins or orbitals brings, so the crystal may be unstable against one.", "The values with spin–orbit coupling rest on a further run, with no atom moved. All the others leave it out.", "The hull is built from a list of measured and predicted phases of these elements, in the same method. Most of those were relaxed by a learned potential and then loosely by DFT, which in a few left the potential's cell as it was.", "In our tests the cohesive energies of 22 transition metals missed by 0.4 eV per atom on average, and a compound carries its elements' errors in proportion.", "The states at the Fermi level are averaged over about 0.1 eV.", "A label such as La1 counts that element's sites, in the structure's order.", "The formation energy is relative to double hcp La, ferromagnetic fcc Ni and grey Sn.", "Our list of phases has no other structure of this formula, so none was compared.", "r²SCAN puts grey tin, the reference for Sn, about 0.1 eV per atom too far below white tin, the metal (against the real difference in Mehl et al., arXiv:2010.07168). So a metal's formation energy can be about 0.1 eV too high for each Sn atom, as our fit to measured intermetallics also finds, with a wide scatter. That changes its energy above the hull only where elemental Sn is a competing phase."], "values": {"formation_energy_eV_per_atom": -0.589, "energy_above_hull_meV_per_atom": 92, "cohesive_energy_eV_per_atom": 4.44, "band_gap_eV": 0.0, "states_at_fermi_level_per_eV_per_atom": 0.47, "unenhanced_sommerfeld_coefficient_mJ_per_K2_per_mol_of_atoms": 1.11, "density_g_per_cm3": 7.6, "volume_Å3_per_atom": 23.44, "magnetic_order": "none", "formation_energy_with_spin_orbit_eV_per_atom": -0.592, "band_gap_with_spin_orbit_eV": 0.0, "states_at_fermi_level_with_spin_orbit_per_eV_per_atom": 0.48, "dimensions_of_bonding": 3, "is_polar": false, "nearest_neighbours_Å": {"Ni–Sn": 2.7, "La–Ni": 2.91, "La–Sn": 3.22}, "neighbours": {"La1": "9 Sn (4 at 3.22, 1 at 3.40 and 4 at 3.57 Å) and 3 La (2 at 4.02 and 1 at 4.14 Å)", "La2": "6 Ni (2 at 2.91 and 4 at 3.29 Å) and 6 Sn (2 at 3.25 and 4 at 3.28 Å) [2 more Sn at 3.76 Å]", "Ni": "4 Sn (2 at 2.70 and 2 at 2.71 Å), 3 Ni (1 at 2.80 and 2 at 3.04 Å) and 3 La (1 at 2.91 and 2 at 3.29 Å)", "Sn1": "6 Ni (2 at 2.70 and 4 at 2.71 Å) and 3 La (2 at 3.25 and 1 at 3.40 Å) [2 more La at 3.76 Å]", "Sn2": "1 Ni at 2.70 Å, 2 Sn at 2.88 and 2.96 Å and 6 La (2 at 3.22, 2 at 3.28 and 2 at 3.57 Å)"}, "lowest_mixture_of_other_formulas": [{"formula": "La4Ni2Sn5", "space_group": "C2/m", "share_of_atoms": 0.524, "formation_energy_eV_per_atom": -0.776, "structure_is_by_analogy": true}, {"formula": "LaNi2Sn2", "space_group": "P2_1/m", "share_of_atoms": 0.476, "formation_energy_eV_per_atom": -0.578, "structure_is_from": "OQMD"}], "energy_above_that_mixture_meV_per_atom": 92}, "structure": {"cell": {"a": 4.613, "b": 19.651, "c": 7.24}, "sites": [["La", "4c", 0, 0.0447, 0.25], ["La", "4c", 0, 0.8341, 0.25], ["Ni", "8f", 0, 0.2958, 0.5567], ["Sn", "4c", 0, 0.2179, 0.25], ["Sn", "8f", 0, 0.4271, 0.0513]], "relaxed_in": "r²SCAN", "before_relaxation": {"source": "a calculated one from the Alexandria database", "space_group": "Cmcm", "cell": {"a": 4.62, "b": 19.753, "c": 7.266}, "sites": [["La", "4c", 0, 0.0427, 0.25], ["La", "4c", 0, 0.8341, 0.25], ["Ni", "8f", 0, 0.2957, 0.5557], ["Sn", "4c", 0, 0.2166, 0.25], ["Sn", "8f", 0, 0.4268, 0.05]]}}, "notes_on_the_results": {"notes": ["No lower state came from starting with parallel or opposed spins."]}, "run_times": {"relaxation_and_ground_state": ["The learned potential PET-OMat, first guess at the structure, which DFT may not use (14 atoms): 7 s on 4 vCPUs (AMD EPYC).", "r²SCAN single point, 3 runs (14 atoms): from 11 s (135 k-points, light settings) to 14 s (36 k-points, spin-polarised) on 4 vCPUs (AMD EPYC), summing to 37 s.", "r²SCAN single point, 9 runs: from 12 s (14 atoms, 135 k-points, spin-polarised, light settings) to 35 s (28 atoms, 72 k-points, spin-polarised, light settings) on 16 vCPUs, summing to 3.4 min.", "r²SCAN relaxation (14 atoms, 120 k-points, 5 steps): 15 s on 16 vCPUs (Intel Xeon).", "r²SCAN single point with band energies (14 atoms, 162 k-points, bands at 152 k-points): 17 s on 16 vCPUs (Intel Xeon).", "r²SCAN single point with density of states (14 atoms, 80 k-points, 640-point k-mesh for the density of states): 21 s on 16 vCPUs (Intel Xeon).", "r²SCAN+SOC single point with density of states (14 atoms, 80 k-points, 640-point k-mesh for the density of states): 77 s on 16 vCPUs (Intel Xeon).", "Together these used 91 vCPU-minutes."]}}